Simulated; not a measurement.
{"formula": "LaAuTe", "space_group": "P4/nmm", "property": "optical response and colour of a metal", "method": {"name": "r²SCAN+rVV10", "program": "dft", "known_error": "In our tests on 21 metals, its reflectance near 633 nm missed the measured one by 4 percentage points in the median, but by 19 to 28 in copper, TiN and AuAl₂, and in an earlier test by 38 in VN."}, "notes": ["The spectrum is that of independent particles, without local fields or spin–orbit coupling. The free electrons' damping isn't calculated, but taken as 0.1 eV. The transitions between bands are smeared by 0.1 eV, and their lifetimes, which would smooth peaks and dips, are left out.", "A reflectance is a flat surface's at normal incidence, and the colour is that of its mirror reflection in daylight. They and ε are means over polarisations. The film is free-standing and has that mean ε, and the sunlight is AM1.5G. The sphere is far smaller than the wavelength, and a value for a range is a mean over photon energy. The dip is the lowest clear local minimum from 390 to 750 nm, and its place is only rough.", "r²SCAN+rVV10 puts the filled d bands of Au too high, so any transitions from them begin too low, in a true metal by some tenths of an eV. r²SCAN+rVV10 misplaces the f levels of La, so the transitions from or to them are unreliable."], "caution": "Some of these results are doubtful; see the notes after them.", "structure": {"origin_choice": 2, "cell": {"a": 4.477, "c": 8.61}, "sites": [["La", "2c", 0.25, 0.25, 0.2576], ["Au", "2a", 0.75, 0.25, 0], ["Te", "2c", 0.25, 0.25, 0.6462]], "relaxed_in": "r²SCAN+rVV10", "starting_structure": "a calculated one from the Alexandria database"}, "values": {"unscreened_plasma_energy_of_free_electrons_eV": null, "polarisation_of_plasmon_and_onset": "none, as they are those of the mean ε", "lowest_plasmon_eV": null, "interband_onset_eV": null, "reflectance_percent": {"450 nm": 39, "550 nm": 47, "633 nm": 45, "650 nm": 46}, "permittivity_at_633_nm": {"ε1": 11, "ε2": 13}, "dip_in_reflectance": {"wavelength_nm": 410, "reflectance_percent": 35}, "interband_ε2": {"0.5 eV": 3.0, "0.75 eV": 1.3, "1 eV": 2.3, "1.25 eV": 12, "1.5 eV": 16, "2 eV": 13, "3 eV": 9.2, "5 eV": 10}, "colour_CIELAB": {"L*": 73, "a*": -4, "b*": 6, "C*": 8}, "sunlight_absorbed_by_an_opaque_piece_percent": 57, "daylight_through_a_10_nm_film_percent": 27, "width_of_hyperbolic_range_eV": 0.0, "absorption_of_a_small_sphere_in_water_um2_per_um3": {"400 to 700 nm": 14, "700 to 1350 nm": 2.2}, "mean_interband_ε2_from_800_to_2500_nm": 6.6}, "ground_state": {"method": "r²SCAN+rVV10", "program": "dft", "energy_above_hull_meV_per_atom": 72, "magnetic_order": "none"}, "notes_on_the_results": {"notes": ["In this method it is a semimetal, whose few free carriers depend on how the Fermi level is smeared. Their plasma energy comes out about 0.5 eV (0.6 across c and 0.3 along c), which is too rough to count as a value, and the plasmon gets none either.", "Up to 8 eV, the mean ε₂ of the transitions between bands has local peaks of 18 at 1.6 eV, 18 at 2.3 eV and 11 at 5.6 eV. It is already over 1 at 0.3 eV, the lowest energy that is looked at, so no onset is given.", "At 633 nm, depending on the polarisation, it reflects 44% across c and 46% along c, a contrast of 2 points.", "The absorption of a small sphere of it in water has no strong, clear peak between 0.5 and 5 eV, but rises to 39 μm² per μm³ by 5 eV. The sphere's plasmon needs ε₁ near −3.5 and a small ε₂.", "From 5.23 eV to 5.47 eV, ε₁ is negative for one polarisation and positive for another, and that is the widest of several such stretches. But to count as hyperbolic it has to be larger in size than ε₂ in both, and no such range is 0.05 eV wide. Within that stretch it comes nearest at 5.36 eV, where ε is −0.34 + 9.2i across c and 2.4 + 11i along c.", "The remaining notes are on the crystal's structure and ground state.", "The ground state's bands, in r²SCAN+rVV10, touch or overlap only slightly, and that functional can close a real gap."]}, "run_times": {"this_property": ["r²SCAN+rVV10 single point with independent-particle optics (6 atoms, 384 k-points, 192-point k-mesh for the optics, 118 bands, k·p interpolation between the k-points): 53 s on 4 vCPUs (AMD EPYC)."]}}